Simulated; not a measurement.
{"material": "amorphous SiO₂/largely crystalline HfO₂ with an oxide layer of 75% Ta and 25% Ba", "family": "dipole layers between amorphous silica and largely crystalline hafnia", "design": {"dopant": "Ta", "codopant": "Ba", "share": 25}, "added_cations_1e14_per_cm2": {"Ba": 1.81, "Ta": 5.44}, "method": "Learned potentials made this structure. NEP89 quenched the two films, and PET-MAD relaxed them, and then, with every mass set to 25 u, melted the middle of the stack at 5000 K, held it at 3200 K for 4.5 ps, cooled it to 1400 K in 9 ps and then to 100 K, and relaxed it. r²SCAN at 500 eV (PAW, Γ point, dipole correction) then relaxed it for up to 12 steps, towards 0.12 eV/Å. Atoms tagged 0 stayed where the potentials put them, and those tagged 2 moved as one body. The undoped stacks' and crystalline oxides' values were calculated beforehand in the DFT code, with the same PAW files. A threshold shift is the vacuum step of a blank, which is the same stack with a layer of HfO₂, less this stack's.", "check_against_measurements": "This method missed its check: for six elements, differences between mean shifts were 0.32 V off, where 0.25 was allowed and predicting no change gives 0.44. That supports a large change's direction, and not its size. The other quantities are unchecked. No measured shift was compared for Ba.", "limits": "There is no silicon channel, gate metal or fixed charge, and the layer was put at the interface by hand. The potentials have no explicit long-range electrostatics. PET-MAD's energies favour large dipoles more than r²SCAN's do, so it probably exaggerates differences between layers. The slab's free faces can set its gap. The melt's height is fixed by an assumed volume for each oxide, which the added thickness mostly repeats.", "note": "This is one small glass. Its step scatters from glass to glass by 0.6 to 1.2 V, depending on the layer, so only the mean of many is a prediction. A state's shares are as the DFT code divides it among the atoms, and another division would give other shares.", "zero_of_the_shifts": "The blank only adds HfO₂ to HfO₂, which should shift nothing, yet its vacuum step lies 0.26 ± 0.05 V from that of the stack with no layer, for an unknown cause. So the zero of these shifts is unsure by about that much, and those from the blank were mostly more negative than the measured ones.", "threshold_shift_of_all_cells_V": {"mean": -0.51, "standard_error": 0.082, "cells": 127, "mean_from_the_stack_with_no_layer": -0.246}, "r2SCAN": {"vacuum_step_hafnia_less_silica_eV": 0.314, "slab_gap_eV": 3.737, "highest_filled_state_shares": {"O": 0.94, "Si": 0.0, "Hf": 0.05, "Ta": 0.0, "Ba": 0.0}, "lowest_empty_state_shares": {"O": 0.4, "Si": 0.02, "Hf": 0.17, "Ta": 0.4, "Ba": 0.01}, "threshold_shift_V": -1.989, "largest_force_left_eV_per_angstrom": 0.224, "dopants": {"Ba": {"effective_coordination_number": 3.91, "oxygen_bond_angstrom": 2.631, "share_of_its_oxygens_on_Si": 0.4, "share_of_its_oxygens_on_Hf": 0.3}, "Ta": {"effective_coordination_number": 5.12, "oxygen_bond_angstrom": 1.958, "share_of_its_oxygens_on_Si": 0.14, "share_of_its_oxygens_on_Hf": 0.76}}, "Si_O_Si_bridges": 45, "oxygens_on_one_Si": 6, "O_O_bonds": 0}, "structure_from_the_learned_potentials": {"cell_angstrom": [10.5, 10.5, 30.0], "elements": "O O O Si O O O Si Si Si O O O O Si O O O O O O O O O O Si Si O O O Si Si O Si O O Si O O O Si Si Si O Si O O Si O O O O O O O O Si O Si O O Si Si O Si O Si Si O Si O O O Hf O O Hf O O Hf O O O Hf O O Hf Hf Hf O O Hf Hf O O O Hf Hf O O O O O O O Hf O Hf Hf Hf O O O O O O O Hf O O Hf O O Hf O Hf O O O Hf Hf O Hf O O O O O O O O Hf Hf O O O O O O O Ta O O O O O Ba O Ba O Ta Ta O Ta Ta O O O Ta", "tags": "1001110110101101100000101001101011100010000010100111001000101100001101112212211111121222211122112122221221111212122211112211211111112121122221211111111111111111111111111", "positions_angstrom": [[10.093, 1.643, 13.081], [8.244, 7.063, 5.274], [1.873, 1.411, 7.093], [2.003, 3.44, 11.502], [0.62, 10.202, 11.532], [2.511, 6.139, 10.187], [1.326, 9.439, 7.362], [6.55, 6.441, 10.81], [9.948, 2.671, 9.74], [7.905, 9.722, 8.569], [6.51, 2.431, 12.628], [9.821, 8.393, 6.552], [7.221, 7.766, 11.586], [1.593, 4.525, 12.642], [4.308, 3.884, 6.482], [4.493, 1.179, 13.891], [3.16, 3.827, 10.49], [9.495, 9.501, 8.899], [7.973, 9.884, 5.358], [5.726, 4.216, 5.759], [7.394, 2.097, 5.626], [3.8, 10.243, 7.587], [10.33, 8.658, 17.042], [7.485, 3.846, 7.675], [7.392, 5.976, 9.471], [7.238, 3.66, 6.062], [0.405, 1.994, 6.842], [2.336, 2.188, 12.488], [6.623, 5.185, 11.874], [1.698, 5.361, 7.829], [6.068, 1.078, 13.436], [2.68, 9.256, 8.21], [0.794, 3.016, 10.538], [2.105, 9.658, 11.272], [9.25, 1.484, 10.592], [7.784, 0.582, 7.688], [1.443, 4.853, 6.298], [3.001, 4.612, 5.788], [4.463, 4.008, 12.872], [8.394, 4.509, 5.284], [8.338, 4.94, 8.533], [3.43, 1.327, 7.483], [1.965, 6.646, 8.768], [0.536, 7.417, 8.825], [7.273, 9.431, 11.52], [4.382, 4.26, 8.086], [9.182, 4.108, 9.641], [0.031, 8.687, 7.955], [7.431, 8.528, 7.531], [2.464, 9.84, 9.713], [6.156, 10.196, 12.449], [5.593, 3.376, 10.381], [0.649, 3.451, 6.206], [0.347, 5.81, 5.495], [7.071, 9.78, 9.941], [4.195, 2.248, 6.395], [9.213, 5.822, 5.81], [9.158, 5.789, 7.437], [5.773, 3.755, 11.982], [9.852, 1.128, 5.962], [6.883, 0.765, 14.753], [2.968, 1.009, 13.417], [8.248, 0.815, 6.134], [3.086, 7.684, 8.149], [8.273, 8.459, 6.115], [10.147, 2.132, 8.238], [3.503, 6.92, 11.232], [4.274, 3.356, 9.443], [3.798, 1.894, 8.955], [9.801, 0.625, 11.883], [2.369, 8.091, 11.533], [4.992, 6.929, 10.507], [9.178, 1.026, 22.45], [5.255, 9.863, 23.151], [7.433, 4.632, 19.276], [3.981, 2.72, 24.349], [5.454, 6.183, 22.838], [9.529, 7.356, 14.87], [9.574, 7.84, 22.125], [1.034, 5.674, 19.186], [9.992, 4.369, 14.672], [0.034, 5.979, 17.158], [4.503, 5.343, 15.432], [2.874, 7.746, 24.095], [5.03, 6.05, 20.652], [1.086, 4.396, 22.656], [5.348, 2.65, 22.808], [7.808, 0.983, 23.987], [0.417, 6.392, 22.638], [2.242, 4.046, 19.818], [7.715, 2.202, 20.006], [1.109, 2.265, 18.887], [2.634, 4.399, 23.958], [3.435, 9.7, 24.544], [8.953, 3.806, 22.207], [7.25, 6.819, 21.758], [0.016, 2.594, 22.915], [7.196, 0.222, 20.392], [6.054, 8.131, 23.64], [6.903, 5.971, 24.336], [3.84, 4.303, 22.313], [6.369, 4.369, 22.432], [1.939, 9.18, 15.787], [8.768, 9.504, 23.949], [1.18, 8.341, 23.186], [3.66, 3.959, 16.908], [0.559, 0.404, 18.253], [2.496, 8.341, 20.727], [9.052, 3.704, 20.249], [8.029, 7.605, 23.51], [0.179, 2.336, 16.151], [9.177, 2.653, 24.468], [1.946, 6.437, 20.994], [1.503, 2.729, 24.521], [1.605, 6.154, 24.4], [1.158, 0.737, 22.98], [8.958, 9.801, 20.677], [7.187, 6.582, 19.806], [2.528, 3.666, 15.058], [10.314, 3.758, 18.474], [10.266, 9.833, 22.387], [3.908, 7.773, 22.437], [0.191, 2.423, 20.703], [0.73, 2.831, 14.308], [6.192, 0.04, 24.726], [1.734, 7.393, 16.655], [3.795, 8.039, 17.143], [8.746, 7.491, 18.807], [3.587, 9.465, 19.547], [9.487, 4.267, 16.577], [0.623, 0.106, 16.216], [2.07, 6.47, 14.828], [7.94, 4.297, 23.834], [5.963, 9.433, 21.185], [6.471, 0.922, 22.422], [10.005, 5.539, 20.5], [8.019, 5.602, 16.553], [6.702, 2.736, 24.317], [9.333, 6.029, 23.846], [3.858, 0.924, 22.473], [4.059, 6.011, 24.358], [10.014, 9.146, 19.087], [2.734, 1.119, 24.119], [5.107, 2.914, 20.552], [5.285, 2.711, 16.96], [4.85, 4.398, 18.59], [3.094, 10.265, 12.392], [5.586, 10.162, 16.792], [5.805, 0.912, 18.972], [9.193, 0.147, 15.783], [3.303, 5.166, 14.074], [8.166, 10.196, 18.348], [1.356, 7.728, 18.892], [3.853, 6.534, 12.743], [1.865, 0.971, 14.598], [7.426, 8.583, 16.174], [5.075, 8.461, 14.836], [0.941, 9.519, 20.688], [10.325, 6.481, 12.878], [2.526, 5.565, 17.622], [4.043, 4.46, 20.352], [7.554, 0.372, 16.632], [6.048, 7.854, 18.769], [4.851, 9.122, 18.202], [8.791, 7.387, 16.532], [2.627, 2.459, 17.708], [7.749, 2.241, 17.268], [8.696, 9.936, 12.1], [6.201, 2.755, 18.599]]}, "structure_after_r2SCAN": {"cell_angstrom": [10.5, 10.5, 30.0], "elements": "O O O Si O O O Si Si Si O O O O Si O O O O O O O O O O Si Si O O O Si Si O Si O O Si O O O Si Si Si O Si O O Si O O O O O O O O Si O Si O O Si Si O Si O Si Si O Si O O O Hf O O Hf O O Hf O O O Hf O O Hf Hf Hf O O Hf Hf O O O Hf Hf O O O O O O O Hf O Hf Hf Hf O O O O O O O Hf O O Hf O O Hf O Hf O O O Hf Hf O Hf O O O O O O O O Hf Hf O O O O O O O Ta O O O O O Ba O Ba O Ta Ta O Ta Ta O O O Ta", "tags": "1001110110101101100000101001101011100010000010100111001000101100001101112212211111121222211122112122221221111212122211112211211111112121122221211111111111111111111111111", "positions_angstrom": [[10.224, 1.523, 13.075], [8.244, 7.063, 5.274], [1.873, 1.411, 7.093], [2.09, 3.301, 11.447], [0.737, 10.138, 11.54], [2.51, 6.087, 10.158], [1.326, 9.439, 7.362], [6.578, 6.416, 10.772], [9.981, 2.661, 9.745], [7.905, 9.722, 8.569], [6.674, 2.37, 12.475], [9.821, 8.393, 6.552], [7.226, 7.734, 11.549], [1.67, 4.301, 12.642], [4.308, 3.884, 6.482], [4.659, 1.189, 13.806], [3.236, 3.837, 10.482], [9.495, 9.501, 8.899], [7.973, 9.884, 5.358], [5.726, 4.216, 5.759], [7.394, 2.097, 5.626], [3.8, 10.243, 7.587], [10.519, 8.41, 16.779], [7.485, 3.846, 7.675], [7.423, 5.995, 9.428], [7.238, 3.66, 6.062], [0.405, 1.994, 6.842], [2.504, 1.982, 12.27], [6.67, 5.147, 11.8], [1.698, 5.361, 7.829], [6.226, 1.063, 13.369], [2.68, 9.256, 8.21], [0.874, 3.005, 10.447], [2.219, 9.608, 11.268], [9.339, 1.454, 10.606], [7.784, 0.582, 7.688], [1.443, 4.853, 6.298], [3.001, 4.612, 5.788], [4.577, 3.861, 12.75], [8.394, 4.509, 5.284], [8.338, 4.94, 8.533], [3.43, 1.327, 7.483], [1.965, 6.646, 8.768], [0.536, 7.417, 8.825], [7.344, 9.387, 11.499], [4.382, 4.26, 8.086], [9.19, 4.091, 9.631], [0.031, 8.687, 7.955], [7.431, 8.528, 7.531], [2.503, 9.842, 9.702], [6.27, 10.144, 12.448], [5.69, 3.336, 10.272], [0.649, 3.451, 6.206], [0.347, 5.81, 5.495], [7.076, 9.769, 9.934], [4.195, 2.248, 6.395], [9.213, 5.822, 5.81], [9.158, 5.789, 7.437], [5.898, 3.675, 11.877], [9.852, 1.128, 5.962], [7.15, 0.859, 14.622], [3.164, 0.907, 13.31], [8.248, 0.815, 6.134], [3.086, 7.684, 8.149], [8.273, 8.459, 6.115], [10.147, 2.132, 8.238], [3.56, 6.85, 11.165], [4.319, 3.342, 9.428], [3.798, 1.894, 8.955], [9.904, 0.546, 11.864], [2.444, 8.028, 11.467], [5.028, 6.886, 10.414], [9.409, 0.707, 22.136], [5.486, 9.544, 22.837], [7.63, 4.399, 18.955], [4.212, 2.401, 24.034], [5.685, 5.865, 22.524], [9.517, 7.076, 14.595], [9.809, 7.523, 21.827], [1.178, 5.37, 18.835], [9.953, 4.006, 14.673], [0.089, 5.794, 16.925], [4.664, 5.196, 15.269], [3.105, 7.427, 23.78], [5.256, 5.808, 20.356], [1.317, 4.077, 22.341], [5.579, 2.331, 22.494], [8.039, 0.665, 23.672], [0.648, 6.074, 22.324], [2.366, 3.698, 19.388], [7.832, 2.012, 19.828], [1.238, 2.011, 18.359], [2.865, 4.08, 23.643], [3.666, 9.382, 24.229], [9.208, 3.496, 21.922], [7.486, 6.498, 21.423], [0.247, 2.276, 22.601], [7.47, -0.03, 20.116], [6.285, 7.813, 23.326], [7.134, 5.652, 24.021], [4.072, 3.984, 21.998], [6.6, 4.05, 22.117], [1.96, 8.819, 15.278], [8.999, 9.186, 23.634], [1.411, 8.022, 22.871], [3.888, 3.688, 16.73], [0.881, 0.026, 17.986], [2.744, 8.003, 20.405], [9.279, 3.451, 19.978], [8.26, 7.286, 23.195], [0.519, 2.043, 16.224], [9.408, 2.334, 24.154], [2.451, 5.978, 20.551], [1.734, 2.41, 24.206], [1.836, 5.836, 24.085], [1.389, 0.418, 22.666], [9.194, 9.493, 20.41], [7.241, 6.383, 19.484], [2.712, 3.432, 14.923], [10.434, 3.637, 18.208], [10.497, 9.515, 22.072], [4.139, 7.454, 22.122], [0.318, 2.104, 20.252], [0.849, 2.66, 14.346], [6.423, -0.278, 24.412], [1.883, 7.187, 16.433], [3.875, 8.063, 16.909], [8.867, 7.28, 18.574], [3.801, 9.267, 19.379], [9.283, 3.996, 16.507], [0.804, -0.214, 15.955], [2.104, 6.184, 14.636], [8.171, 3.978, 23.519], [6.27, 9.113, 20.834], [6.702, 0.603, 22.107], [10.323, 5.269, 20.334], [7.997, 5.485, 16.386], [6.933, 2.417, 24.002], [9.564, 5.71, 23.531], [4.089, 0.605, 22.158], [4.29, 5.693, 24.043], [10.253, 8.878, 18.839], [2.965, 0.801, 23.805], [5.202, 2.716, 20.212], [5.583, 2.551, 16.77], [5.008, 4.227, 18.38], [3.317, 10.144, 12.307], [5.818, 9.985, 16.451], [6.067, 0.622, 18.663], [9.388, 0.014, 15.559], [3.422, 4.968, 13.962], [8.468, 10.081, 18.12], [1.522, 7.45, 18.631], [3.912, 6.385, 12.638], [2.047, 0.803, 14.461], [7.722, 8.522, 15.985], [5.462, 8.025, 14.732], [1.172, 9.156, 20.42], [10.728, 6.505, 12.72], [2.696, 5.34, 17.317], [4.06, 4.321, 20.083], [7.754, 0.244, 16.444], [6.153, 7.686, 18.369], [5.039, 9.084, 17.965], [8.956, 7.166, 16.323], [2.939, 2.116, 17.442], [8.072, 2.197, 17.066], [8.804, 9.841, 12.013], [6.36, 2.616, 18.491]]}, "run_times": ["melt and quench of 2 cells with the learned potential PET-MAD, 64 runs (169 atoms): 2,035 to 5,130 s each on 4 vCPUs (AMD EPYC, Intel Xeon).", "r²SCAN relaxation, 128 runs (169 atoms): 124 to 1,449 s each on 16 vCPUs (AMD EPYC, Intel Xeon).", "HSE06 single point, 4 runs (169 atoms): 440 to 736 s each on 16 vCPUs (AMD EPYC, Intel Xeon)."]}